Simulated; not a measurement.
{"formula": "Pd6As", "space_group": "P4/mmm", "property": "relaxed structure and formation energy", "method": {"name": "r²SCAN", "program": "dft", "known_error": "On alloys and other crystals with few anions or none in our tests, it missed measured formation enthalpies by 0.05 eV per atom and volumes by 1.5% on average. Its competing phases and elements may have used any of our builds. Put on one zero, their energies agreed within 0.13 meV per atom in nine of ten, but about one magnetic run in fifty ended in another state."}, "notes": ["A learned potential took the relaxation's first steps, and DFT finished it. No distortion of lower symmetry was looked for, except any that an order of spins or orbitals brings, so the crystal may be unstable against one.", "The hull is built from a list of measured and predicted phases of these elements, in the same method. Most of those were relaxed by a learned potential and then loosely by DFT, which in a few left the potential's cell as it was.", "In our tests the cohesive energies of 22 transition metals missed by 0.4 eV per atom on average, and a compound carries its elements' errors in proportion.", "The states at the Fermi level are averaged over about 0.1 eV.", "A label such as Pd1 counts that element's sites, in the structure's order."], "caution": "Some of these results are doubtful; see the notes after them.", "values": {"formation_energy_eV_per_atom": -0.225, "energy_above_hull_meV_per_atom": 9, "cohesive_energy_eV_per_atom": 4.15, "band_gap_eV": 0.0, "states_at_fermi_level_per_eV_per_atom": 0.57, "unenhanced_sommerfeld_coefficient_mJ_per_K2_per_mol_of_atoms": 1.35, "density_g_per_cm3": 10.84, "volume_Å3_per_atom": 15.62, "magnetic_order": "none", "dimensions_of_bonding": 3, "is_polar": false, "nearest_neighbours_Å": {"Pd–As": 2.47, "Pd–Pd": 2.8}, "neighbours": {"Pd1": "12 Pd (4 at 2.80 and 8 at 2.82 Å) [cuboctahedron]", "Pd2": "12 Pd (4 at 2.80 and 8 at 2.82 Å) [cuboctahedron]", "Pd3": "2 As at 2.47 Å (106° apart) and 9 Pd (4 at 2.80, 4 at 2.82 and 1 at 2.97 Å)", "As": "8 Pd at 2.47 Å [AsPd₈ cube]"}, "lowest_mixture_of_other_formulas": [{"formula": "Pd5As", "space_group": "C2/m", "share_of_atoms": 0.857, "formation_energy_eV_per_atom": -0.273, "structure_is_from": "the Materials Project"}, {"formula": "Pd", "share_of_atoms": 0.143}], "energy_above_that_mixture_meV_per_atom": 9}, "structure": {"cell": {"a": 3.958, "c": 6.98}, "sites": [["Pd", "1a", 0, 0, 0], ["Pd", "1c", 0.5, 0.5, 0], ["Pd", "4i", 0, 0.5, 0.2871], ["As", "1b", 0, 0, 0.5]], "relaxed_in": "r²SCAN", "before_relaxation": {"source": "a calculated one from the Alexandria database", "space_group": "P4/mmm", "cell": {"a": 4.007, "c": 7.021}, "sites": [["Pd", "1a", 0, 0, 0], ["Pd", "1c", 0.5, 0.5, 0], ["Pd", "4i", 0, 0.5, 0.2872], ["As", "1b", 0, 0, 0.5]]}}, "notes_on_the_results": {"notes": ["The formation energy is relative to fcc Pd (ferromagnetic in r²SCAN, unlike the real metal; the moments lower that metal by about 10 meV per Pd atom) and black As (not its usual form).", "Learned potentials relaxed some other structures of this formula and put them higher, and DFT didn't calculate them, so one may still be lower. The nearest is in space group P2_1/c, and is estimated to lie about 25 meV per atom higher.", "The relaxed crystal is itself among the listed phases, one from Alexandria.", "No lower state came from starting with parallel or opposed spins."]}, "run_times": {"relaxation_and_ground_state": ["The learned potential PET-MAD, first guess at the structure, which DFT may not use (7 atoms): 13 s on 4 vCPUs (AMD EPYC).", "r²SCAN single point, 12 runs: from 6 s (7 atoms, 96 k-points, spin-polarised) to 31 s (14 atoms, 196 k-points, spin-polarised, light settings) on 4 vCPUs (AMD EPYC), summing to 3.0 min.", "r²SCAN single point (14 atoms, 192 k-points, spin-polarised, light settings): 18 s on 16 vCPUs (AMD EPYC).", "r²SCAN relaxation (7 atoms, 384 k-points, 4 steps): 16 s on 4 vCPUs (AMD EPYC).", "r²SCAN relaxation (7 atoms, 810 k-points, 4 steps): 8 s on 16 vCPUs (AMD EPYC).", "r²SCAN single point with band energies (7 atoms, 392 k-points, bands at 205 k-points): 15 s on 4 vCPUs (AMD EPYC).", "Together these used 22 vCPU-minutes."]}}